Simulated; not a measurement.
{"formula": "Ca8Zn2Al", "space_group": "Immm", "property": "Bader charges", "method": {"name": "r²SCAN, with Bader's analysis of the density", "program": "our DFT code", "known_error": "In our tests on over 100 crystals, our DFT code's and VASP's mean charges of an element differed by 0.01 e in the median, and by about 0.3 e at most, in perchlorates, where our DFT code's match a calculation with all the electrons."}, "notes": ["Sites are numbered by element in the order of the structure's list, and are given only where an element's atoms differ by 0.05 e or more.", "A Bader charge is not an oxidation state: in a salt it's usually smaller, and in an alloy it also counts how the atoms share the space.", "Our own script averages the atoms' charges, and gives any maximum of the density on a bond between two like atoms of a non-metal or metalloid to those atoms.", "Electrons between the atoms, as in an electride, count as an atom's unless the density has a maximum there."], "structure": {"cell": {"a": 5.124, "b": 8.663, "c": 15.651}, "sites": [["Ca", "4g", 0, 0.3089, 0], ["Ca", "4i", 0, 0, 0.1378], ["Ca", "8l", 0, 0.2193, 0.3373], ["Zn", "4j", 0.5, 0, 0.3135], ["Al", "2b", 0, 0.5, 0.5]], "relaxed_in": "r²SCAN", "starting_structure": "a calculated one from the Alexandria database"}, "values": {"mean_charges_e": {"Ca": 1.12, "Zn": -2.95, "Al": -3.03}, "charges_of_unlike_sites_e": {"Ca1": 1.06, "Ca2": 1.06, "Ca3": 1.18}, "mean_basin_volumes_Å3": {"Ca": 19.8, "Zn": 62.0, "Al": 64.8}}, "ground_state": {"method": "r²SCAN", "program": "our DFT code", "energy_above_hull_meV_per_atom": 91, "magnetic_order": "none"}, "run_times": {"this_property": ["Our DFT code, r²SCAN single point with Bader charges (11 atoms, 240 k-points): 46 s on 4 vCPUs (Intel Xeon)."]}}